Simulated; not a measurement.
{"material": "amorphous SiO₂/largely crystalline HfO₂ with an oxide layer of 75% La and 25% P", "family": "dipole layers between amorphous silica and largely crystalline hafnia", "design": {"dopant": "La", "codopant": "P", "share": 25}, "added_cations_1e14_per_cm2": {"La": 5.44, "P": 1.81}, "method": "Learned potentials made this structure. NEP89 quenched the two films, and PET-MAD relaxed them, and then, with every mass set to 25 u, melted the middle of the stack at 5000 K, held it at 3200 K for 4.5 ps, cooled it to 1400 K in 9 ps and then to 100 K, and relaxed it. r²SCAN at 500 eV (PAW, Γ point, dipole correction) then relaxed it for up to 12 steps, towards 0.12 eV/Å. Atoms tagged 0 stayed where the potentials put them, and those tagged 2 moved as one body. The undoped stacks' and crystalline oxides' values were calculated beforehand in the DFT code, with the same PAW files. A threshold shift is the vacuum step of a blank, which is the same stack with a layer of HfO₂, less this stack's. In trials with P alone, no chain of bonds joined the silica to the hafnia in 3 of 16 cells. The shift of such a cell is that of two separate faces with the oxide between them, and not of a bonded gate stack.", "check_against_measurements": "This method missed its check: for six elements, differences between mean shifts were 0.32 V off, where 0.25 was allowed and predicting no change gives 0.44. That supports a large change's direction, and not its size. The other quantities are unchecked. No measured shift was compared for P.", "limits": "There is no silicon channel, gate metal or fixed charge, and the layer was put at the interface by hand. The potentials have no explicit long-range electrostatics. PET-MAD's energies favour large dipoles more than r²SCAN's do, so it probably exaggerates differences between layers. The slab's free faces can set its gap. The melt's height is fixed by an assumed volume for each oxide, which the added thickness mostly repeats.", "note": "This is one small glass. Its step scatters from glass to glass by 0.6 to 1.2 V, depending on the layer, so only the mean of many is a prediction. A state's shares are as the DFT code divides it among the atoms, and another division would give other shares.", "zero_of_the_shifts": "The blank only adds HfO₂ to HfO₂, which should shift nothing, yet its vacuum step lies 0.26 ± 0.05 V from that of the stack with no layer, for an unknown cause. So the zero of these shifts is unsure by about that much, and those from the blank were mostly more negative than the measured ones.", "threshold_shift_of_all_cells_V": {"mean": -0.515, "standard_error": 0.074, "cells": 128, "mean_from_the_stack_with_no_layer": -0.25}, "r2SCAN": {"vacuum_step_hafnia_less_silica_eV": -1.17, "slab_gap_eV": 4.329, "highest_filled_state_shares": {"O": 0.95, "Si": 0.0, "Hf": 0.03, "La": 0.02, "P": 0.0}, "lowest_empty_state_shares": {"O": 0.41, "Si": 0.0, "Hf": 0.58, "La": 0.01, "P": 0.0}, "threshold_shift_V": -0.414, "largest_force_left_eV_per_angstrom": 0.274, "dopants": {"La": {"effective_coordination_number": 5.44, "oxygen_bond_angstrom": 2.419, "share_of_its_oxygens_on_Si": 0.27, "share_of_its_oxygens_on_Hf": 0.5}, "P": {"effective_coordination_number": 3.85, "oxygen_bond_angstrom": 1.54, "share_of_its_oxygens_on_Si": 0.12, "share_of_its_oxygens_on_Hf": 0.25}}, "Si_O_Si_bridges": 45, "oxygens_on_one_Si": 6, "O_O_bonds": 0}, "structure_from_the_learned_potentials": {"cell_angstrom": [10.5, 10.5, 30.0], "elements": "O O Si O O O O Si O O O Si O O O Si O Si Si O O O O O O O Si O Si Si O O O Si O O Si O Si O Si O O O O Si O O Si O Si O O O O Si O O Si O O Si Si O O Si Si O Si Si O O O Hf O Hf O Hf Hf Hf Hf Hf O O O O O Hf O O O O O O O Hf O Hf O Hf O Hf O O Hf O Hf O Hf O O O Hf O O O O Hf O O O O O Hf O Hf Hf O O O Hf O Hf O O O O Hf O Hf O O O O O La O O O P P La O O O O La La O O O O O La O La", "tags": "0111011001111001111101001101100101010000011001100000110001111011000011011112221212222212111212112221222111221211112221221212112112111111222221211111111111111111111111", "positions_angstrom": [[8.967, 6.445, 8.381], [3.992, 8.633, 11.517], [2.334, 2.92, 11.887], [4.961, 6.704, 10.024], [9.405, 0.626, 8.267], [8.257, 5.963, 12.56], [9.463, 4.839, 10.592], [9.169, 3.607, 6.512], [5.308, 5.463, 5.553], [7.342, 0.258, 13.391], [8.471, 8.54, 12.644], [7.621, 7.325, 12.012], [1.5, 7.608, 11.355], [7.286, 8.563, 8.145], [1.901, 3.538, 7.794], [0.693, 0.545, 12.08], [8.313, 0.004, 10.815], [2.055, 4.376, 9.172], [9.533, 10.394, 9.699], [2.542, 9.574, 9.749], [4.008, 9.13, 7.634], [3.654, 4.662, 9.284], [6.119, 5.39, 7.986], [0.86, 5.498, 9.054], [3.406, 1.912, 11.237], [9.889, 0.165, 12.984], [3.455, 10.267, 8.629], [7.928, 3.269, 12.004], [2.43, 8.895, 11.213], [6.698, 5.622, 6.434], [3.082, 10.198, 5.472], [0.281, 0.516, 10.499], [2.336, 0.606, 7.805], [8.461, 10.142, 12.41], [7.866, 4.524, 6.087], [1.13, 2.022, 12.493], [9.377, 0.523, 6.64], [7.292, 7.122, 6.078], [1.704, 3.716, 6.191], [3.676, 7.601, 5.338], [1.979, 0.696, 6.21], [1.889, 10.002, 12.294], [6.076, 7.46, 12.402], [3.804, 6.419, 7.518], [4.608, 0.813, 9.152], [6.301, 3.318, 12.026], [5.403, 0.344, 11.689], [8.884, 2.026, 6.188], [8.414, 7.812, 9.055], [9.402, 3.874, 8.097], [4.685, 5.792, 8.709], [0.396, 0.261, 6.063], [1.683, 3.724, 10.612], [2.786, 3.931, 13.028], [2.661, 4.949, 5.628], [9.754, 5.168, 9.002], [0.123, 4.007, 5.83], [9.929, 4.27, 13.343], [5.774, 0.724, 13.224], [3.733, 6.35, 12.541], [7.719, 7.364, 10.416], [7.172, 8.71, 6.511], [8.867, 4.555, 12.072], [5.831, 2.676, 10.6], [8.358, 9.813, 6.142], [4.127, 9.036, 6.017], [3.829, 6.07, 5.935], [2.122, 2.226, 5.634], [4.696, 7.195, 11.57], [4.813, 1.421, 10.632], [5.762, 9.239, 5.845], [9.652, 8.811, 9.344], [7.212, 1.638, 20.183], [3.753, 3.164, 19.076], [3.79, 4.356, 20.944], [3.843, 9.397, 23.127], [0.342, 5.516, 24.607], [2.09, 1.56, 24.231], [3.791, 8.48, 19.193], [7.339, 4.153, 23.137], [5.637, 5.514, 20.461], [2.092, 6.813, 24.235], [9.081, 5.563, 22.656], [7.343, 7.961, 24.662], [9.079, 0.312, 22.644], [0.341, 7.958, 24.658], [1.055, 0.75, 16.255], [0.341, 4.15, 23.133], [7.392, 9.681, 21.008], [0.231, 8.439, 17.252], [3.967, 1.661, 20.42], [5.594, 8.282, 22.846], [5.462, 4.157, 18.898], [2.09, 5.562, 22.652], [3.713, 9.39, 17.275], [0.286, 8.394, 19.286], [7.338, 2.708, 24.66], [7.34, 9.399, 23.127], [9.088, 3.036, 22.844], [9.042, 5.757, 20.518], [9.09, 8.283, 22.843], [0.34, 9.398, 23.129], [7.335, 0.266, 24.602], [0.379, 4.411, 21.021], [7.397, 8.431, 19.346], [9.429, 4.577, 18.892], [9.087, 1.562, 24.23], [5.589, 3.036, 22.846], [1.998, 0.603, 20.629], [5.592, 5.565, 22.654], [3.754, 9.637, 20.943], [5.766, 4.757, 12.338], [0.349, 3.201, 19.388], [2.079, 4.48, 18.88], [3.842, 0.263, 24.6], [2.092, 3.033, 22.841], [0.341, 2.706, 24.653], [9.009, 0.717, 20.425], [5.588, 0.313, 22.642], [3.841, 7.957, 24.658], [7.374, 4.477, 21.003], [2.091, 8.283, 22.843], [7.144, 6.926, 20.622], [5.592, 6.812, 24.24], [7.579, 1.209, 16.689], [2.545, 0.541, 17.409], [5.589, 1.559, 24.23], [9.956, 6.175, 14.891], [3.971, 6.882, 20.55], [0.333, 0.265, 24.6], [5.659, 0.521, 20.602], [2.103, 7.264, 18.886], [2.159, 5.846, 20.511], [0.343, 9.716, 20.954], [0.399, 6.888, 20.726], [9.017, 9.789, 18.97], [7.338, 5.516, 24.618], [9.09, 6.813, 24.239], [3.838, 2.705, 24.66], [3.841, 4.149, 23.134], [2.088, 0.31, 22.647], [5.375, 6.786, 15.953], [3.841, 5.515, 24.609], [5.654, 9.703, 19.081], [10.303, 4.009, 15.995], [7.76, 3.393, 17.597], [7.087, 8.289, 17.144], [5.758, 2.373, 13.272], [9.488, 1.886, 18.669], [6.29, 6.905, 17.136], [9.472, 4.702, 14.901], [1.057, 6.213, 16.714], [0.29, 1.763, 20.871], [2.426, 5.993, 15.042], [2.0, 9.851, 19.042], [9.068, 7.279, 19.123], [9.562, 10.427, 16.61], [4.587, 5.093, 14.241], [5.481, 7.114, 18.527], [4.121, 1.855, 17.462], [4.933, 0.142, 14.428], [8.013, 4.357, 15.084], [1.931, 1.901, 18.906], [5.742, 10.392, 16.493], [7.232, 5.761, 17.391], [1.43, 6.019, 12.933]]}, "structure_after_r2SCAN": {"cell_angstrom": [10.5, 10.5, 30.0], "elements": "O O Si O O O O Si O O O Si O O O Si O Si Si O O O O O O O Si O Si Si O O O Si O O Si O Si O Si O O O O Si O O Si O Si O O O O Si O O Si O O Si Si O O Si Si O Si Si O O O Hf O Hf O Hf Hf Hf Hf Hf O O O O O Hf O O O O O O O Hf O Hf O Hf O Hf O O Hf O Hf O Hf O O O Hf O O O O Hf O O O O O Hf O Hf Hf O O O Hf O Hf O O O O Hf O Hf O O O O O La O O O P P La O O O O La La O O O O O La O La", "tags": "0111011001111001111101001101100101010000011001100000110001111011000011011112221212222212111212112221222111221211112221221212112112111111222221211111111111111111111111", "positions_angstrom": [[8.967, 6.445, 8.381], [4.022, 8.633, 11.581], [2.349, 2.879, 11.853], [5.005, 6.808, 9.928], [9.405, 0.626, 8.267], [8.353, 5.943, 12.581], [9.424, 4.879, 10.536], [9.169, 3.607, 6.512], [5.308, 5.463, 5.553], [7.331, 0.319, 13.351], [8.422, 8.56, 12.707], [7.655, 7.29, 12.04], [1.526, 7.612, 11.305], [7.286, 8.563, 8.145], [1.901, 3.538, 7.794], [0.722, 0.519, 12.059], [8.326, 0.006, 10.812], [2.047, 4.376, 9.176], [9.547, 10.383, 9.685], [2.586, 9.59, 9.782], [4.008, 9.13, 7.634], [3.643, 4.695, 9.322], [6.119, 5.39, 7.986], [0.86, 5.498, 9.054], [3.361, 1.887, 11.117], [9.914, 0.134, 12.983], [3.455, 10.267, 8.629], [8.003, 3.223, 11.897], [2.467, 8.886, 11.228], [6.698, 5.622, 6.434], [3.082, 10.198, 5.472], [0.3, 0.486, 10.493], [2.336, 0.606, 7.805], [8.467, 10.151, 12.396], [7.866, 4.524, 6.087], [1.169, 1.977, 12.501], [9.377, 0.523, 6.64], [7.292, 7.122, 6.078], [1.704, 3.716, 6.191], [3.676, 7.601, 5.338], [1.979, 0.696, 6.21], [1.9, 9.968, 12.327], [6.1, 7.427, 12.403], [3.804, 6.419, 7.518], [4.608, 0.813, 9.152], [6.387, 3.336, 11.86], [5.306, 0.389, 11.8], [8.884, 2.026, 6.188], [8.414, 7.812, 9.055], [9.402, 3.874, 8.097], [4.685, 5.792, 8.709], [0.396, 0.261, 6.063], [1.658, 3.734, 10.625], [2.939, 3.836, 12.957], [2.661, 4.949, 5.628], [9.754, 5.168, 9.002], [0.123, 4.007, 5.83], [10.14, 4.136, 13.019], [5.761, 0.881, 13.272], [3.81, 6.228, 12.314], [7.76, 7.393, 10.449], [7.172, 8.71, 6.511], [8.907, 4.537, 12.0], [5.879, 2.588, 10.52], [8.358, 9.813, 6.142], [4.127, 9.036, 6.017], [3.829, 6.07, 5.935], [2.122, 2.226, 5.634], [4.754, 7.207, 11.49], [4.797, 1.398, 10.626], [5.762, 9.239, 5.845], [9.66, 8.806, 9.33], [8.482, 1.469, 19.527], [5.022, 2.973, 18.552], [5.088, 4.195, 20.339], [5.144, 9.236, 22.484], [1.643, 5.354, 23.964], [3.392, 1.399, 23.588], [5.035, 8.278, 18.551], [8.64, 3.992, 22.494], [6.906, 5.399, 19.823], [3.393, 6.651, 23.592], [10.383, 5.402, 22.013], [8.645, 7.8, 24.019], [10.38, 0.151, 22.001], [1.642, 7.797, 24.015], [2.38, 0.798, 15.717], [1.642, 3.988, 22.49], [8.671, 9.526, 20.384], [1.388, 8.377, 16.672], [5.252, 1.501, 19.923], [6.895, 8.121, 22.204], [6.701, 4.003, 18.318], [3.391, 5.401, 22.009], [5.055, 9.097, 16.666], [1.625, 8.291, 18.704], [8.64, 2.547, 24.017], [8.642, 9.238, 22.484], [10.389, 2.875, 22.201], [10.345, 5.58, 19.888], [10.391, 8.121, 22.2], [1.641, 9.237, 22.486], [8.637, 0.105, 23.959], [1.662, 4.239, 20.395], [8.725, 8.247, 18.715], [10.795, 4.412, 18.255], [10.388, 1.401, 23.587], [6.89, 2.875, 22.203], [3.346, 0.432, 19.953], [6.894, 5.404, 22.011], [5.059, 9.47, 20.287], [5.923, 4.812, 12.033], [1.681, 2.986, 18.781], [3.356, 4.289, 18.301], [5.144, 0.102, 23.957], [3.394, 2.872, 22.198], [1.642, 2.545, 24.01], [10.306, 0.548, 19.832], [6.889, 0.152, 21.999], [5.143, 7.796, 24.015], [8.676, 4.31, 20.326], [3.392, 8.122, 22.2], [8.475, 6.78, 20.011], [6.894, 6.651, 23.597], [8.739, 0.915, 16.282], [4.022, 0.383, 16.592], [6.89, 1.398, 23.587], [10.285, 5.876, 14.675], [5.221, 6.713, 19.98], [1.634, 0.104, 23.957], [6.938, 0.317, 19.948], [3.34, 7.098, 18.296], [3.429, 5.682, 19.884], [1.661, 9.567, 20.33], [1.671, 6.74, 20.127], [10.303, 9.607, 18.421], [8.639, 5.355, 23.975], [10.391, 6.652, 23.596], [5.139, 2.544, 24.017], [5.142, 3.988, 22.491], [3.389, 0.149, 22.004], [6.569, 6.336, 15.508], [5.142, 5.354, 23.966], [6.982, 9.483, 18.435], [10.796, 3.622, 15.518], [8.807, 3.048, 17.31], [8.283, 7.958, 16.547], [5.818, 2.516, 13.195], [10.776, 1.683, 18.102], [7.51, 6.564, 16.645], [9.847, 4.385, 14.61], [1.358, 6.0, 16.474], [1.623, 1.587, 20.26], [2.799, 5.88, 14.817], [3.328, 9.708, 18.342], [10.419, 7.083, 18.46], [10.912, 10.472, 16.092], [4.812, 5.086, 14.062], [6.69, 6.844, 18.004], [5.619, 1.602, 17.101], [5.094, 0.388, 14.629], [8.427, 3.978, 14.851], [3.273, 1.723, 18.245], [7.076, 10.033, 15.899], [8.532, 5.542, 17.047], [1.588, 5.91, 12.775]]}, "run_times": ["melt and quench of 2 cells with the learned potential PET-MAD, 64 runs (166 atoms): 2,518 to 6,995 s each on 4 vCPUs (AMD EPYC, Intel Xeon).", "r²SCAN relaxation, 128 runs (166 atoms): 120 to 967 s each on 16 vCPUs (AMD EPYC, Intel Xeon).", "HSE06 single point, 4 runs (166 atoms): 465 to 1,938 s each on 16 vCPUs (AMD EPYC, Intel Xeon)."]}